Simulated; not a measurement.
{"step": "Al(CH3)3F* + ZrF3* → Al(CH3)2F* + Zr(CH3)F3*", "face": "D0₂₃-ZrAl₃(110)", "about": "Part of a network of reactions for the thermal atomic layer deposition of ZrAl3 on itself. The slab was cut from the crystal at rev-vdW-DF2's lattice (a = 4.007, c = 17.296 Å), and is 8.6 Å thick, with its lowest 57% of atoms held and Al outermost. In rev-vdW-DF2 it had the lowest surface energy of 26 endings of 5 low-index faces that aren't polar, each in its smallest cell, at chemical potentials midway between those of the film's equilibria with its two neighbouring solids. In rev-vdW-DF2's tests of this slab with Cl, CO and an adatom, a finer k-mesh than the energies' moved an energy of adsorption by up to 0.03 eV (1.9%), a wider cell (where the site was the same) by 0.01 eV (0.7%), and more held layers by 0.05 eV (3.6%), where the percentages are of those energies' mean size. The film is taken to be this form of the crystal, though it may grow in another, or be amorphous.", "method": "Plane-wave PAW DFT in our DFT code. rev-vdW-DF2 made the structures and vibrations, from starts that learned potentials proposed, and r²SCAN+rVV10, optB88-vdW and RPBE are single points on those structures. optB88-vdW is close kin to rev-vdW-DF2, so their agreement shows little, and RPBE has no dispersion, so it binds large fragments too weakly. A star marks what is adsorbed. Each fragment is alone in its cell on a clean face, where a film that grows is crowded and rough. Energies are electronic, with no zero-point energy unless they say so. The slab is Al66Zr18, with its lowest 48 atoms held, in a cell of 1.47 nm² by 27.5 Å, with a dipole correction. Its k-mesh is 2×2 shifted for structures and 3×3 shifted for energies, which are extrapolated from a Gaussian smearing of 0.2 eV. Each energy had a search for lower electronic states. rev-vdW-DF2's also tested for a magnet, and the other methods have spin only where it found one. Wavenumbers are with the slab held still, so by the reduced mass the stretch of a bond to one of its atoms is too low, by up to about half where that atom is much the lighter. Reactants and products are each at their lowest found, and apart, from runs that aren't among those timed here. Atoms count as bonded within 1.22 times the sum of their covalent radii plus 0.1 Å, and hollows of different stacking aren't told apart.", "search": "The learned potential PET-MAD began 18 scans and 40 guesses with the bonds half made, and refined the lowest, which it also tried at 24 other places. Another learned potential climbed from 32 copies of the lowest tops. DFT tried 2 of the lowest paths, and a lower one may exist. Moves between sites and conformers are taken to be faster than the step. One calculator jumped between all these structures, which is the likely cause of any warning on its trajectory's energy.", "known_errors": ["Against 15 barriers of small molecules on Ru, Rh, Ir and NiAl, derived from measurements (three are those of functionals that match molecular beams, one of them RPBE), the mean absolute error was 0.41 eV (46% of the mean size) in rev-vdW-DF2, 0.50 (55%) in r²SCAN+rVV10, 0.35 (39%) in optB88-vdW and 0.16 (18%) in RPBE. On average rev-vdW-DF2 put the 7 from the gas 0.56 eV (77%) too low, the 5 splittings on the surface 0.29 eV (31%) too low and the 3 recombinations 0.28 eV (22%) too high. In rev-vdW-DF2, 29 differences between them of over 0.2 eV (0.87 on average) were 58% off, and 86% had the right sign. So rev-vdW-DF2 missed our pass mark (0.2 eV and 25%, with differences under 50% off and 85% right in sign). RPBE met it. Trends between faces are barely tested. No measured case had a halogen, a precursor or a large ligand, or was on Mo or a silicide.", "In all 26 whole reactions that were checked against tabulated enthalpies (of metal halides, carbonyls and RuO₄), all four methods put the way from the gaseous precursor to the film too far uphill, by a mean 1.6 to 1.9 eV a molecule (47% to 57% of the mean size). Their spread doesn't show this error, and how it's shared among the steps is unknown.", "A random 162 steps were searched again on PET-MAD alone, about three times as hard and from another seed. In rev-vdW-DF2 its top was over 0.1 eV lower (about 14% of a typical barrier) in 24, and that much higher in 11. Only 10 of the lower ones were converged saddles that lead to the products, and those were at most 0.5 eV lower.", "As a test of the program alone, VASP made r²SCAN+rVV10 single points on the same structures for 1099 steps of smaller fragments without spin. Its barriers differed from our DFT code's by a mean 0.004 eV (0.6% of their mean size), and by at most 0.03."], "outcome": "The top is a saddle that was converged on DFT's forces, with a negative curvature along its mode. DFT relaxations from its two sides gave the structures before and after it. Those could stop at 0.05 eV/Å, so either may be a shelf and no true minimum. It's the highest point of a path of several stages, not all of which DFT followed.", "top_above_the_reactants_eV": {"rev-vdW-DF2": 0.39, "r²SCAN+rVV10": 0.41, "optB88-vdW": 0.35, "RPBE": 0.39, "range": "0.06 eV, 16% of their mean size (0.06 eV without RPBE)"}, "reaction_energy_eV": {"rev-vdW-DF2": -1.09, "r²SCAN+rVV10": -1.23, "optB88-vdW": -0.98, "RPBE": -0.74, "range": "0.49 eV, 49% of their mean size (0.25 eV without RPBE)", "signs": "agree"}, "rates": {"about": "By transition-state theory, at kT/h over the highest in free energy of the top and the two sides, with no tunnelling, diffusion or count of equivalent paths. Where two fragments meet, a constant is per site, and is to be multiplied by both coverages. The adsorbate's atoms vibrate harmonically on a rigid slab, with imaginary modes and those under 50 cm⁻¹ raised to that, which understates the entropy of what is loosely bound.", "°C": [200, 300, 400], "forward": {"rev-vdW-DF2_zero_point_change_to_the_top_eV": -0.01, "rev-vdW-DF2_prefactor_over_the_top_at_300_°C_per_s": "1.0e+13", "log10_rate_constant_per_s": {"rev-vdW-DF2": [8.9, 9.7, 10.2], "r²SCAN+rVV10": [8.7, 9.5, 10.0], "optB88-vdW": [9.3, 10.0, 10.5], "RPBE": [8.9, 9.6, 10.2], "range": [0.6, 0.5, 0.5], "range_without_RPBE": [0.6, 0.5, 0.5]}}, "backward": {"rev-vdW-DF2_zero_point_change_to_the_top_eV": 0.0, "rev-vdW-DF2_prefactor_over_the_top_at_300_°C_per_s": "6.0e+14", "log10_rate_constant_per_s": {"rev-vdW-DF2": [-1.0, 1.8, 3.7], "r²SCAN+rVV10": [-2.7, 0.4, 2.5], "optB88-vdW": [0.5, 3.0, 4.8], "RPBE": [2.6, 4.8, 6.3], "range": [5.3, 4.4, 3.8], "range_without_RPBE": [3.2, 2.6, 2.3]}}}, "in_rev-vdW-DF2": {"apart": {"Al(CH3)3F*": "Al to 1 Al; C to 1 Al; F to 1 Al", "ZrF3*": "Zr to 5 Al; F to 1 Al (×2)", "Al(CH3)2F*": "Al to 2 Al and 1 Zr; C to 1 Al; F to 1 Al", "Zr(CH3)F3*": "Zr to 4 Al and 1 Zr; C to 1 Al; F to 1 Al (×3)"}, "along_the_path": {"before": {"eV_against_the_top_on_the_structures_mesh": -0.56, "parting_Al1–C6_Å": 2.06, "forming_C6–Zr15_Å": 2.64, "bonded": "F to 1 Al (×3); Zr to 3 Al and 1 Zr"}, "top": {"eV_against_the_top_on_the_structures_mesh": 0.0, "parting_Al1–C6_Å": 3.32, "forming_C6–Zr15_Å": 2.27, "bonded": "F to 1 Al (×3); Zr to 2 Al and 1 Zr"}, "after": {"eV_against_the_top_on_the_structures_mesh": -0.73, "parting_Al1–C6_Å": 5.25, "forming_C6–Zr15_Å": 2.23, "bonded": "Al to 2 Al and 1 Zr; C to 1 Al; F to 1 Al (×3); Zr to 3 Al and 1 Zr"}}, "at_the_top": {"bonds_to_the_slab_Å": {"F14–Al(s)": [1.9], "Zr15–Al(s)": [3.01, 3.03], "Zr15–Zr(s)": [3.33], "F16–Al(s)": [1.88], "F17–Al(s)": [1.85]}, "own_bonds_Å": {"Al1–C2": 1.94, "Al1–C10": 1.94, "Al1–F14": 1.77, "C6–Zr15": 2.27, "Zr15–F16": 2.11, "Zr15–F17": 2.14, "Zr15–F18": 1.91}, "bader_charge_e": -1.02, "bader_charges_e": {"Al1": 2.27, "C2": -0.75, "C6": -0.45, "C10": -0.77, "F14": -0.98, "Zr15": 2.09, "F16": -0.88, "F17": -0.87, "F18": -0.68}, "work_function_eV": {"clean": 4.21, "with_it": 4.01}, "d_band_centre_of_the_bonded_atoms_when_clean_eV": 1.24, "largest_move_of_a_slab_atom_Å": 0.17, "wavenumbers_cm-1": "86i 28 44 49 71 73 77 87 88 90 105 118 143 147 150 155 161 181 213 219 290 330 347 385 412 444 488 505 592 605 611 624 630 678 718 731 1062 1181 1192 1377 1383 1389 1393 1398 1401 2897 2919 2936 2985 2994 3004 3004 3009 3024", "structure_Å": "Al1 0.00 0.00 3.15; C2 0.95 -1.05 4.47; H3 1.77 -0.47 4.92; H4 0.29 -1.39 5.29; H5 1.40 -1.94 4.01; C6 0.71 3.24 3.17; H7 1.31 2.50 3.72; H8 0.13 3.85 3.88; H9 -0.01 2.73 2.50; C10 -1.85 0.59 3.08; H11 -2.53 -0.27 2.95; H12 -2.12 1.08 4.03; H13 -2.04 1.28 2.25; F14 1.16 0.49 1.91; Zr15 2.02 4.50 1.81; F16 0.19 5.56 1.67; F17 3.10 2.66 1.87; F18 3.11 5.68 2.84; Al(s) 1.14 0.35 0.01; Zr(s) 2.66 4.89 -1.44; Al(s) 3.32 2.44 0.05; Al(s) -0.02 5.52 -0.19"}}, "run_times": ["a search for a fragment's poses with the learned potential PET-MAD (98 atoms): 704 s on 16 vCPUs (AMD EPYC).", "a search for a step's saddles with the learned potential PET-MAD (102 atoms): 2,709 s on 16 vCPUs (Intel Xeon).", "rev-vdW-DF2 search for a saddle and its ends in our DFT code, with the learned potential PET-MAD choosing the steps (102 atoms): 2,648 s on 16 vCPUs (Intel Xeon).", "rev-vdW-DF2 relaxation of a slab in our DFT code (84 atoms): 34 s on 16 vCPUs (Intel Xeon).", "rev-vdW-DF2 single point on a slab in our DFT code, with a search for lower electronic states, 3 runs (84 to 102 atoms): 20 to 977 s each on 16 vCPUs (AMD EPYC, Intel Xeon).", "r²SCAN+rVV10 single point on a slab in our DFT code, with a search for lower electronic states, 2 runs (84 to 102 atoms): 112 to 237 s each on 16 vCPUs (AMD EPYC, Intel Xeon).", "optB88-vdW single point on a slab in our DFT code, with a search for lower electronic states, 2 runs (84 to 102 atoms): 71 to 129 s each on 16 vCPUs (AMD EPYC, Intel Xeon).", "RPBE single point on a slab in our DFT code, with a search for lower electronic states, 2 runs (84 to 102 atoms): 30 to 81 s each on 16 vCPUs (AMD EPYC, Intel Xeon).", "searches for saddles and their ends with a learned potential, and not DFT (102 atoms): 46 s on one shared H100.", "rev-vdW-DF2 force constants of an adsorbate by finite differences in our DFT code, 3 runs (102 atoms): 657 to 774 s each on 16 vCPUs (Intel Xeon)."]}